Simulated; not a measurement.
{"film": "MoSi2", "face": "tetragonal MoSi₂(110)", "precursor": "Mo(CO)6", "co_reactants": ["SiH3N(CH3)2"], "about": "A calculated cycle of thermal atomic layer deposition (ALD), in growth on one face of the film itself, so it says nothing of nucleation on another material. Its values are calculated, and use a measurement only where they say so. The precursor and the process may never have been tried, and volatility wasn't calculated. * marks an adsorbed species, (g) a gas and (s) a solid. Formulas show which atoms are joined, and no multiple bonds.", "caveat": "In rev-vdW-DF2's tests of this slab with Cl, CO and an adatom, a finer k-mesh than the energies' moved an energy of adsorption by up to 0.005 eV (0.2%), a wider cell (where the site was the same) by 0.007 eV (0.3%), and more held layers by 0.04 eV (2.1%), where the percentages are of those energies' mean size. The film is taken to be this form of the crystal, though it may grow in another, or be amorphous.", "series": ["Thermal ALD on tetragonal MoSi₂(110) with SiH3N(CH3)2, in which the metal's precursor changes", "Thermal ALD on tetragonal MoSi₂(110) from Mo(CO)6, in which the co-reactant changes", "Thermal ALD from Mo(CO)6 and SiH3N(CH3)2, in which the film or its face changes"], "conditions": "Mo(CO)6 at 10 Pa for 2 s, then SiH3N(CH3)2 at 100 Pa for 10 s, each followed by 5 s in vacuum.", "method": {"slab": "The slab was cut from the crystal at rev-vdW-DF2's lattice (a = 3.215, c = 7.867 Å), and is 6.8 Å thick, with its lowest 50% of atoms held and Mo and Si outermost. In rev-vdW-DF2 its surface energy is 8% above that of the lowest face that was tried, (112), at chemical potentials midway between those of the film's equilibria with its two neighbouring solids.", "dft": "Plane-wave PAW DFT in our DFT code. Each adsorbed fragment and each step was calculated alone on a slab about 11 to 14 Å wide. Learned potentials proposed poses and paths, and rev-vdW-DF2 gave the structures and the adsorbates' harmonic vibrations. r²SCAN+rVV10, optB88-vdW and RPBE are single points on those. optB88-vdW is close kin to rev-vdW-DF2, so their agreement shows little. RPBE has no dispersion, and can leave a molecule unbound on those structures, which acts as a false barrier to its landing, so its kinetics means little for bulky precursors.", "network": "The steps were listed by rule: the loss of each ligand, the scissions of small fragments, chosen transfers of H and of ligands, and the ways to volatile products. A step outside that list may be faster. A metal complex or silane that any of our cycles doses is taken only in the pose in which it lands, even where a step makes it on the face. Some have a form that is lower by 0.2 to about 2 eV, so such a step can be far too slow. A larger ligand breaks down only by the one or two routes that a rough search with the learned potential PET-MAD found easiest, and takes H in one order. That choice matters: for one Ru precursor, adding other cycles' carbon fragments cut the growth 7 to 600 times, and the precursor's own deposition thousands of times.", "rates": "Harmonic transition-state theory, on the adsorbates' own modes less a saddle's lowest, with those under 50 cm⁻¹ raised to that, and ideal gases with their full entropy. There's no tunnelling, and equivalent paths count once. Diffusion and a molecule's landing in its adsorbed state are assumed to have no barrier. An atom joins or leaves a solid, with no barrier, as a bare adatom. On a flat face a lone one usually lies well above the solid, so the last ligand may leave more easily at a real step or island. A metal atom can also do so with one of the face's O, as at a kink, and in a further run with one halogen. Either can give etching, which may or may not be real. Where DFT's layers of a compound film's own elements, or of Al or Zn, gather into islands, atoms also pass straight between those and the solids, which can speed etching as well as growth, though a step's values are a lone adatom's. Other atoms first have to leave theirs.", "simulation": "Our own mean-field rate equations, with 15 sites a nm² and nothing fitted to measurements, ran from the clean face for up to 100 cycles. Residues can go on building up for thousands, so even a growth that isn't marked as still changing may later fall, or stop. By-products never return, one with a metal, Si or B but no C or H leaves no faster than its vapour pressure in that functional allows (where it isn't also a reactant, and the calculated solids and 100 Pa of O2 can make it up; RPBE's is often many powers of ten above the others', and can give false etching), and the face keeps its structure. In a cycle, residues stay on top and block the face, and a solid that their chemical potentials favour is only noted. The precursor was also run by itself, on the steps that all its cycles on this face share, and once more with its metal's carbides, nitrides, oxides and phosphides free to grow and one atomic layer of the film within reach. Any carbon of its own can also become graphite, with no barrier, in a third such run, and in no other. In those three its own O, and its N except on a nitride, are crowded as its other fragments are. No other solid has a surface of its own, so the model can miss the growth of an oxide that ends a real window. The cycles ended sooner only where they repeated exactly, or were very slow to integrate. Any others are marked as still changing if their deposit varied by over 5% plus 0.005 atoms a nm² in the last 30, unless they swing. A swing's mean can depend on the time steps. The metal and each calculated compound of the film's two elements can grow, with no barrier to nucleation or to mixing, though a bare metal atom reaches a compound only through its pure solid, and one atomic layer of the earlier film can react in each cycle, or in the whole of a reactant's run by itself. Many windows rest on that depth. Si or B that nothing takes up stays adsorbed, so its dose limits itself by assumption. Bare foreign adatoms that are under 1e-20 a site name no solid, unless the face also holds islands of them, or bare carbon chains.", "crowding": "A fragment's binding weakens as in DFT's layers of it, or of one with the same two or more atoms other than H, and steeply beyond the densest, which a small cell can make too sharp for a large ligand. Any other, and NH3, is raised by the layer's spreading pressure times its van der Waals footprint, and if it's volatile by at most its binding. Any attraction in DFT's layers is left out, unless single atoms gather into islands. A gas with a calculated vapour pressure counts as volatile above 1e-4 Pa, a sharp switch that can itself start or stop the growth. Only this cycle's own layers lend their curves, so another cycle on this face may crowd the same fragment differently. A molecule that may lie on top of the layer takes almost no room, so one that evaporates slowly can pile up past a layer. A metal complex's saddle is raised as its reactants are, and any other by the mean of its two sides. There are no hydrogen bonds between unlike species, so NH3 and H2O are hindered too much. In 5678 of our rev-vdW-DF2 calculations of a fragment or a saddle in a layer of another, made after this rule was chosen, the mean rise was 0.52 eV, and 0.80 eV by this rule, whose mean error was 0.50 eV (77% of the rises' mean size). 40% of those layers were of O, CO, Cl or F, and 75% on pure metals. A full layer can jam, since a step's products need their whole size in it, which can give a false lack of growth. Growth can be very sensitive to those sizes: making one residue 7% smaller cut one cycle's a hundredfold, and giving fragments that differ only in H their own sizes, in place of one, moved some onsets by over 200 K, in several functionals alike. The model also assumes that H crowds only H, that bare metal atoms crowd only each other, that a co-reactant's own O, N, halogen, Si, B, Al or Zn species crowd only each other (but for O beside a halide or oxide precursor), and that all the rest crowd each other. In DFT's layers those groups do crowd each other. The assumption stands in for a real layer's defects and for reactions on top of it, so the groups' amounts can add up to more than a real face holds. One further run has a single group. Where a layer was calculated in two cells, and its lone fragment binds more strongly in the wider one than in the narrower, that gain is left out, as is any smaller repulsion."}, "checks_against_measurements": ["This model missed our pass mark against published processes (70% of each outcome right, and temperatures within 50 K, better than guessing their median and 75% in order). So did an earlier version, whose cases guided its changes. It ran at its own doses, on flat faces, and is fitted to no case, but wasn't built blind to any. Growth counted, self-limited or not, at any temperature that the paper tried, unless one foreign solid stayed favoured. The figures are rev-vdW-DF2's. Its new cases are too few for a pass. Of 6 processes that grew the metal, it grew it in 3, but all of those are just old cases with one more dose. In 6 that grew an oxide or a nitride, it grew no metal, but nothing else either. For 7 precursors, its temperatures of decomposition were a mean 219 K from the published ones (42% of the absolute temperature; +162 K with its sign), or 120 K (23%; +40 K) if their carbon can become graphite, against 85 K for guessing their median. Many of the published ones are only upper bounds, and one is disputed. On the old cases, which are no test of the changes, it grew the metal in 19 of the 24 that did (RPBE in 4, and rev-vdW-DF2 in 2 if every adsorbate crowds every other), and wrongly in 3 of the 11 that didn't. It was off by 78 K (16%; +58 K) in 18 lowest reported temperatures of growth, against 47 K for guessing, and by 267 K (50%; +255 K) in 8 of decomposition, or 126 K (24%; +37 K) with graphite, against 86 K. Temperatures outside 50 to 650 °C count as those ends, and without graphite 9 of the 15 precursors didn't decompose below 650 °C. Most of the processes that grew the metal burn the ligands of Ru, Rh or Ir, and none confirms the model's growth from a chloride, or of a silicide or an aluminide.", "The model also missed our pass mark on published processes for Co, Cu, Ni, Pt, W and four nitrides, with no silicide or aluminide among them. They were listed beforehand, but the model was then changed after runs on closely related cycles, and a few weren't calculated. In rev-vdW-DF2 it grew the metal in 13 of 15 that did (7 if every adsorbate crowds every other, and 4 in RPBE), though two of those were only a Cu precursor's own decomposition. The count stayed at 13 until more of nitrogen's steps were added, which made it 14, but that came after these results had been seen, so the gain is no test. It grew the metal in just 2 of 12 more that had been set aside as poorer tests. It grew a conducting nitride in 2 of 10 that did, and only from 450 °C. Of 28 that gave an oxide, another nitride or nothing, it wrongly grew the conductor in 11 (4 with that crowding), and nothing in 14. With O₂ or O₃ as the only co-reactant, all 12 processes of Co, Cu, Ni and W really gave oxides, but it gave the metal in 7. It was off by a mean 122 K (23% of the absolute temperature; +89 K with its sign) in 11 lowest reported temperatures of growth, most of all on the nitrides, against 79 K for guessing their median. In 11 temperatures of decomposition, many only bounds and none on Cu or Ni, it was off by 264 K (51%; +264 K), or 135 K (26%; +84 K) with graphite, against 66 K. Those figures count as 650 °C the 2 that didn't grow below that, and the 7 that didn't decompose (1 with graphite).", "Against the tabulated enthalpies of 26 whole reactions of 12 precursors (halides, carbonyls and RuO₄), for each molecule of precursor, the mean absolute error was 1.57 eV (47% of the mean size) in rev-vdW-DF2, 1.59 (47%) in r²SCAN+rVV10, 1.94 (57%) in optB88-vdW and 1.76 (52%) in RPBE. Every one was too far uphill in every method, so the methods' spread doesn't show this error. VASP repeated three of them in all but RPBE, and was a further 0.05 to 0.36 eV uphill (2% to 13% of the error). In rev-vdW-DF2, 93 differences between them of over 0.3 eV (5.1 on average) were 15% off, and 95% had the right sign. So rev-vdW-DF2 missed our pass mark (0.5 eV and 15%). For 3 that burn two precursors' ligands, the mean absolute error was 5.53 eV (8.9% of the mean size) in rev-vdW-DF2, 4.46 (7.1%) in r²SCAN+rVV10, 5.67 (9.1%) in optB88-vdW and 4.88 (7.8%) in RPBE. So rev-vdW-DF2 missed our pass mark (the same).", "Against 15 barriers of small molecules on Ru, Rh, Ir and NiAl, derived from measurements (three are those of functionals that match molecular beams, one of them RPBE), the mean absolute error was 0.41 eV (46% of the mean size) in rev-vdW-DF2, 0.50 (55%) in r²SCAN+rVV10, 0.35 (39%) in optB88-vdW and 0.16 (18%) in RPBE. On average rev-vdW-DF2 put the 7 from the gas 0.56 eV (77%) too low, the 5 splittings on the surface 0.29 eV (31%) too low and the 3 recombinations 0.28 eV (22%) too high. In rev-vdW-DF2, 29 differences between them of over 0.2 eV (0.87 on average) were 58% off, and 86% had the right sign. So rev-vdW-DF2 missed our pass mark (0.2 eV and 25%, with differences under 50% off and 85% right in sign). RPBE met it. Trends between faces are barely tested. No measured case had a halogen, a precursor or a large ligand, or was on Mo or a silicide.", "Against 9 binding energies of H, O and small molecules on Ru, Rh and Ir, derived from measurements, the mean absolute error was 0.33 eV (29% of the mean size) in rev-vdW-DF2, 0.49 (43%) in r²SCAN+rVV10, 0.33 (29%) in optB88-vdW and 0.29 (25%) in RPBE. In rev-vdW-DF2, all of them were too strong. RPBE's error is mostly that of NH₃ and two alkanes, which it binds too weakly or not at all. In rev-vdW-DF2, 7 differences between them of over 0.2 eV (0.61 on average) were 25% off, and 100% had the right sign. So rev-vdW-DF2 missed our pass mark (0.2 eV and 25%, with differences under 50% off and 85% right in sign). Trends between faces are barely tested. No measured case had a halogen, a precursor or a large ligand, or was on Mo or a compound."], "this_network": {"fragments": 71, "steps": {"with a saddle": 111, "with no saddle on their lowest proposed path": 2, "with an estimated top": 1}, "layers": 20}, "how_steps_are_given": "Each functional's list is the reaction energy and the barrier (electronic, in eV), and log10 of the rate constant per second at 200, 300 and 400 °C. All are for the bare face, and count from reactants that lie apart, so crowding changes them. A rate is the constant times each reactant's coverage, and a landing's is for one site at its dose's pressure. The bonds and the prefactor are rev-vdW-DF2's, and the prefactor goes with the electronic barrier at 300 °C. The lists of fastest steps rank only scissions, chosen transfers and desorption, and not additions or most other reverse steps, which may be faster.", "cycle": {"simulation": "rev-vdW-DF2's at 400 °C", "outcome": "no growth of MoSi2, with solid C favoured; the precursor by itself deposits more if its residues can form Mo2C", "route": "A closed route for one unit of film, which doesn't run at any useful rate. It's pieced together from the commonest steps in any of that simulation's cycles, with a preference for taking up a co-reactant and for ordinary by-products.", "net": {"reaction": "Mo(CO)6(g) + 2 SiH3N(CH3)2(g) → MoSi2(s) + 2 CH3NCH2(g) + 6 CO(g) + 4 H2(g)", "electronic energy, and free energy at 200, 300 and 400 °C with each gas at 1 bar, in eV": {"rev-vdW-DF2": [6.24, -0.21, -1.38, -2.56], "r²SCAN+rVV10": [6.69, 0.25, -0.93, -2.1], "optB88-vdW": [6.63, 0.19, -0.99, -2.16], "RPBE": [5.52, -0.92, -2.09, -3.27]}, "agreement": "The functionals agree on the sign at 300 °C, where they differ by up to 1.16 eV, or 86% of its mean size.", "by_other_methods": {"about": "Enthalpy at 298 K, partly from measurement. The gases and the solid's free atoms are in each method, in Gaussians, with rev-vdW-DF2's vibrations. The atoms condense by their elements' measured enthalpies of sublimation (CRC Handbook, 2000), and a compound forms from its elements in rev-vdW-DF2. It has no spin–orbit coupling, whose lowering of a heavy atom would put deposition further downhill. No rate or simulation uses it. Against the tabulated enthalpies of 12 reductions of gaseous halides and oxides by H₂, the mean absolute error was 0.46 eV (20% of the mean size) in ωB97M-V, 0.55 (23%) in ωB97M(2) and 0.35 (15%) in CCSD(T). So ωB97M-V missed our pass mark (0.5 eV and 15%). On the 26 reactions by which the slabs' methods were checked, the mean absolute error was 0.72 eV (21% of the mean size) in ωB97M-V, 0.85 (25%) in ωB97M(2) and 0.32 (9.4%) in CCSD(T). On the 3 that burn ligands, the mean absolute error was 1.68 eV (2.7% of the mean size) in ωB97M-V, 1.68 (2.7%) in ωB97M(2) and 0.32 (2.1%) in CCSD(T) (on the 1 that gave a value). No scored case had Rh or Ir.", "enthalpy_at_25_°C_eV": {"CCSD(T)": 3.32, "ωB97M-V": 3.29, "ωB97M(2)": 4.09}}}, "doses": [{"dose": "Mo(CO)6", "sum": "Mo(CO)6(g) + 2 Si* → MoSi2(s) + 6 CO(g)", "steps": [{"step": "Mo(CO)6(g) → Mo(CO)6*", "rev-vdW-DF2": [-1.15, 0.0, 3.7, 3.7, 3.6], "r²SCAN+rVV10": [-1.25, 0.0, 3.7, 3.7, 3.6], "optB88-vdW": [-1.17, 0.0, 3.7, 3.7, 3.6], "RPBE": [0.68, 0.68, -8.6, -7.2, -6.2]}, {"step": "Mo(CO)6* → Mo(CO)5* + CO*", "note": "Its top is the highest of several saddles.", "rev-vdW-DF2": [-2.52, 0.3, 9.4, 10.0, 10.3], "r²SCAN+rVV10": [-2.63, 0.36, 8.8, 9.4, 9.9], "optB88-vdW": [-2.34, 0.33, 9.1, 9.7, 10.1], "RPBE": [-2.19, 0.31, 9.3, 9.8, 10.2], "bonds_at_the_saddle": "Mo–C 2.08 Å", "log10_prefactor": 12.6}, {"step": "Mo(CO)5* → Mo(CO)4* + CO*", "note": "Its lowest proposed path had no saddle. Any further barrier is the height of a pose on that path over the lowest one.", "rev-vdW-DF2": [-1.29, 0.3, 10.5, 11.1, 11.6], "r²SCAN+rVV10": [-1.37, 0.27, 10.9, 11.4, 11.8], "optB88-vdW": [-1.26, 0.23, 11.3, 11.8, 12.1], "RPBE": [-1.1, 0.07, 13.0, 13.1, 13.1], "log10_prefactor": 13.8}, {"step": "Mo(CO)4* → Mo(CO)3* + CO*", "rev-vdW-DF2": [-0.03, 0.22, 11.4, 11.8, 12.1], "r²SCAN+rVV10": [0.01, 0.23, 11.2, 11.7, 12.0], "optB88-vdW": [-0.07, 0.21, 11.5, 11.9, 12.2], "RPBE": [-0.52, 0.0, 13.0, 13.1, 13.1], "bonds_at_the_saddle": "Mo–O 3.09 Å", "log10_prefactor": 13.7}, {"step": "Mo(CO)3* → Mo(CO)2* + CO*", "note": "Its lowest proposed path only rose, with no saddle, so the barrier is a lower bound for that path.", "rev-vdW-DF2": [-0.6, 0.59, 7.7, 8.8, 9.6], "r²SCAN+rVV10": [-0.53, 0.68, 6.8, 8.1, 9.0], "optB88-vdW": [-0.56, 0.56, 8.0, 9.1, 9.8], "RPBE": [-0.49, 0.45, 9.2, 10.0, 10.6], "log10_prefactor": 14.0}, {"step": "Mo(CO)2* → Mo(CO)* + CO*", "rev-vdW-DF2": [0.47, 0.74, 5.1, 6.5, 7.5], "r²SCAN+rVV10": [0.55, 0.77, 4.8, 6.2, 7.3], "optB88-vdW": [0.37, 0.63, 6.3, 7.5, 8.3], "RPBE": [0.43, 0.58, 6.8, 7.9, 8.7], "bonds_at_the_saddle": "Mo–O 2.85 Å", "log10_prefactor": 13.0}, {"step": "Mo(CO)* → Mo* + CO*", "rev-vdW-DF2": [-0.06, 0.05, 12.1, 12.2, 12.3], "r²SCAN+rVV10": [0.02, 0.05, 12.1, 12.3, 12.3], "optB88-vdW": [-0.04, 0.07, 11.9, 12.0, 12.1], "RPBE": [-0.2, 0.0, 12.9, 12.9, 12.8], "bonds_at_the_saddle": "Mo–O 2.88 Å", "log10_prefactor": 12.7}, {"step": "CO* → CO(g)", "times": "6", "rev-vdW-DF2": [2.03, 2.03, -5.3, -1.7, 0.8], "r²SCAN+rVV10": [2.08, 2.08, -5.9, -2.2, 0.4], "optB88-vdW": [1.99, 1.99, -4.8, -1.3, 1.1], "RPBE": [1.62, 1.62, -1.0, 1.9, 3.8], "log10_prefactor": 16.2}, {"step": "Mo* → Mo(s)", "reaction_energy_eV": {"rev-vdW-DF2": -1.89, "r²SCAN+rVV10": -2.04, "optB88-vdW": -1.8, "RPBE": -1.8}}, {"step": "5/3 Mo(s) + Si* → 1/3 Mo5Si3(s)", "times": "3/5", "reaction_energy_eV": {"rev-vdW-DF2": -0.68, "r²SCAN+rVV10": -0.79, "optB88-vdW": -0.56, "RPBE": -0.77}}, {"step": "1/7 Mo5Si3(s) + Si* → 5/7 MoSi2(s)", "times": "7/5", "reaction_energy_eV": {"rev-vdW-DF2": -0.23, "r²SCAN+rVV10": -0.28, "optB88-vdW": -0.11, "RPBE": -0.3}}]}, {"dose": "SiH3N(CH3)2", "sum": "2 SiH3N(CH3)2(g) → 2 CH3NCH2(g) + 4 H2(g) + 2 Si*", "steps": [{"step": "SiH3N(CH3)2(g) → SiH3N(CH3)2*", "times": "2", "rev-vdW-DF2": [-1.8, 0.0, 5.0, 4.9, 4.9], "r²SCAN+rVV10": [-1.9, 0.0, 5.0, 4.9, 4.9], "optB88-vdW": [-1.71, 0.0, 5.0, 4.9, 4.9], "RPBE": [-0.54, 0.0, 5.0, 4.3, 3.7]}, {"step": "SiH3N(CH3)2* → SiH2N(CH3)2* + H*", "times": "2", "rev-vdW-DF2": [-0.05, 0.21, 9.8, 10.2, 10.4], "r²SCAN+rVV10": [0.03, 0.25, 9.4, 9.8, 10.2], "optB88-vdW": [-0.1, 0.22, 9.7, 10.1, 10.3], "RPBE": [-0.03, 0.26, 9.3, 9.8, 10.1], "bonds_at_the_saddle": "Si–H 1.92 Å", "log10_prefactor": 12.0}, {"step": "SiH2N(CH3)2* → SiHN(CH3)2* + H*", "times": "2", "rev-vdW-DF2": [-0.02, 0.35, 11.1, 11.6, 12.0], "r²SCAN+rVV10": [-0.08, 0.33, 11.3, 11.8, 12.2], "optB88-vdW": [0.04, 0.47, 9.9, 10.6, 11.2], "RPBE": [0.02, 0.22, 12.5, 12.8, 13.0], "bonds_at_the_saddle": "Si–H 2.43 Å", "log10_prefactor": 14.7}, {"step": "SiHN(CH3)2* → SiN(CH3)2* + H*", "times": "2", "rev-vdW-DF2": [0.06, 0.12, 13.0, 13.1, 13.1], "r²SCAN+rVV10": [0.18, 0.18, 12.0, 12.3, 12.6], "optB88-vdW": [0.07, 0.15, 13.0, 13.1, 13.1], "RPBE": [0.16, 0.16, 12.2, 12.5, 12.8], "bonds_at_the_saddle": "Si–H 2.45 Å", "log10_prefactor": 14.1}, {"step": "SiN(CH3)2* → N(CH3)2* + Si*", "times": "2", "rev-vdW-DF2": [0.02, 0.6, 7.3, 8.4, 9.1], "r²SCAN+rVV10": [0.07, 0.71, 6.1, 7.4, 8.3], "optB88-vdW": [0.01, 0.59, 7.3, 8.4, 9.1], "RPBE": [-0.07, 0.61, 7.2, 8.2, 9.0], "bonds_at_the_saddle": "N–Si 2.75 Å", "log10_prefactor": 13.6}, {"step": "N(CH3)2* → CH3NCH2* + H*", "times": "2", "rev-vdW-DF2": [-0.34, 0.93, 3.3, 4.8, 5.9], "r²SCAN+rVV10": [-0.47, 0.98, 2.8, 4.4, 5.5], "optB88-vdW": [-0.27, 0.94, 3.2, 4.8, 5.8], "RPBE": [0.01, 1.0, 2.5, 4.1, 5.3], "bonds_at_the_saddle": "C–H 1.66 Å", "log10_prefactor": 13.0}, {"step": "CH3NCH2* → CH3NCH2(g)", "times": "2", "rev-vdW-DF2": [2.15, 2.15, -4.0, -0.1, 2.6], "r²SCAN+rVV10": [2.36, 2.36, -6.2, -2.0, 1.0], "optB88-vdW": [2.09, 2.09, -3.3, 0.4, 3.0], "RPBE": [1.02, 1.02, 8.0, 9.8, 11.0], "log10_prefactor": 18.8}, {"step": "2 H* → H2*", "times": "4", "rev-vdW-DF2": [-0.14, 0.15, 11.0, 11.3, 11.5], "r²SCAN+rVV10": [-0.21, 0.1, 11.5, 11.7, 11.8], "optB88-vdW": [-0.1, 0.22, 10.3, 10.7, 11.0], "RPBE": [-0.2, 0.11, 11.4, 11.6, 11.8], "bonds_at_the_saddle": "H–H 1.38 Å", "log10_prefactor": 12.6}, {"step": "H2* → H2(g)", "times": "4", "rev-vdW-DF2": [0.61, 0.61, 8.6, 9.6, 10.3], "r²SCAN+rVV10": [0.69, 0.69, 7.7, 8.9, 9.7], "optB88-vdW": [0.55, 0.55, 9.3, 10.1, 10.7], "RPBE": [0.38, 0.38, 11.1, 11.6, 12.0], "log10_prefactor": 15.0}]}]}, "competing_reactions": {"fastest_steps_of_each_reactant_and_ligand": {"Mo(CO)6*": [{"step": "Mo(CO)6* → Mo(CO)5* + CO*", "values": "as above"}, {"step": "Mo(CO)6* → Mo(CO)6(g)", "rev-vdW-DF2": [1.15, 1.15, 5.8, 7.8, 9.2], "r²SCAN+rVV10": [1.25, 1.25, 4.7, 6.9, 8.5], "optB88-vdW": [1.17, 1.17, 5.6, 7.7, 9.1], "RPBE": [-0.68, 0.0, 13.0, 13.1, 13.1], "log10_prefactor": 17.9}], "SiH3N(CH3)2*": [{"step": "SiH3N(CH3)2* → SiH2N(CH3)2* + H*", "values": "as above"}, {"step": "SiH3N(CH3)2* → N(CH3)2* + SiH3*", "rev-vdW-DF2": [0.22, 0.74, 4.9, 6.2, 7.2], "r²SCAN+rVV10": [0.37, 0.91, 3.0, 4.7, 5.9], "optB88-vdW": [0.2, 0.73, 5.0, 6.3, 7.2], "RPBE": [0.09, 0.78, 4.4, 5.8, 6.8], "bonds_at_the_saddle": "N–Si 2.58 Å", "log10_prefactor": 12.7}, {"step": "SiH3N(CH3)2* → SiH3N(CH3)2(g)", "rev-vdW-DF2": [1.8, 1.8, -0.5, 2.7, 5.0], "r²SCAN+rVV10": [1.9, 1.9, -1.6, 1.8, 4.2], "optB88-vdW": [1.71, 1.71, 0.4, 3.5, 5.6], "RPBE": [0.54, 0.54, 12.8, 13.1, 13.1], "log10_prefactor": 18.5}], "CO*": [{"step": "CO* → CO(g)", "values": "as above"}, {"step": "CO* → C* + O*", "rev-vdW-DF2": [-0.33, 1.7, -5.9, -2.9, -0.7], "r²SCAN+rVV10": [-0.55, 1.69, -5.9, -2.8, -0.7], "optB88-vdW": [-0.36, 1.68, -5.7, -2.7, -0.6], "RPBE": [0.07, 2.04, -9.6, -5.9, -3.3], "bonds_at_the_saddle": "C–O 1.87 Å", "log10_prefactor": 12.0}]}, "the_precursor_alone": {"about": "One dose and purge of the precursor on the clean face at 400 °C, in rev-vdW-DF2's simulation.", "gases_given_off_less_taken_up_per_nm2": {"CO(g)": 820, "Mo(CO)6(g)": -140, "CO2(g)": 0.022}, "left_on_each_nm2": {"C*": 0.12, "O*": 0.1}, "one_of_its_routes": "Mo(CO)6(g) → Mo(s) + 6 CO(g)", "steps": [{"step": "Mo(CO)6(g) → Mo(CO)6*", "values": "as above"}, {"step": "Mo(CO)6* → Mo(CO)5* + CO*", "values": "as above"}, {"step": "Mo(CO)5* → Mo(CO)4* + CO*", "values": "as above"}, {"step": "Mo(CO)4* → Mo(CO)3* + CO*", "values": "as above"}, {"step": "Mo(CO)3* → Mo(CO)2* + CO*", "values": "as above"}, {"step": "Mo(CO)2* → Mo(CO)* + CO*", "values": "as above"}, {"step": "Mo(CO)* → Mo* + CO*", "values": "as above"}, {"step": "CO* → CO(g)", "times": "6", "values": "as above"}, {"step": "Mo* → Mo(s)", "values": "as above"}]}, "by_thermodynamics": {"about": "Each reactant's most favourable overall reaction by itself or with the film, whatever its rate, among the calculated solids and this network's gases, by rev-vdW-DF2's free energy at 300 °C.", "Mo(CO)6": {"reaction": "8/3 MoSi2(s) + Mo(CO)6(g) → 3 SiO2(s) + 11/3 MoC(s) + 7/3 SiC(s)", "electronic energy, and free energy at 200, 300 and 400 °C with each gas at 1 bar, in eV": {"rev-vdW-DF2": [-16.04, -13.98, -13.54, -13.11], "r²SCAN+rVV10": [-17.69, -15.62, -15.19, -14.76], "optB88-vdW": [-17.06, -15.0, -14.56, -14.13], "RPBE": [-11.24, -9.18, -8.74, -8.31]}, "agreement": "The functionals agree on the sign at 300 °C, where they differ by up to 6.45 eV, or 50% of its mean size."}, "SiH3N(CH3)2": {"reaction": "SiH3N(CH3)2(g) → 1/4 Si3N4(s) + 1/4 SiC(s) + H2(g) + 7/4 CH4(g)", "electronic energy, and free energy at 200, 300 and 400 °C with each gas at 1 bar, in eV": {"rev-vdW-DF2": [-2.97, -3.84, -4.0, -4.16], "r²SCAN+rVV10": [-3.24, -4.11, -4.27, -4.43], "optB88-vdW": [-3.0, -3.87, -4.04, -4.19], "RPBE": [-2.63, -3.5, -3.66, -3.82]}, "agreement": "The functionals agree on the sign at 300 °C, where they differ by up to 0.61 eV, or 15% of its mean size."}}, "decomposition_in_the_gas": {"method": "Single points in Gaussian bases in our DFT code, on PBE0-D3(BJ) structures, for the single steps that a search with the learned potential OrbMol-v2 found likeliest. Saddles have transition-state theory's rates, and bonds that break without one a ceiling, from rejoining at every collision. The rates are for 10 Pa of the vapour in 100 Pa of N2, and are forward ones alone, so less is lost where the products rejoin. Surfaces, chains and routes of several steps aren't counted, and can be far faster. Against 5 measured rates of silanes' and aluminium alkyls' eliminations at high pressure, the rates were off by a mean factor of 18.1 in ωB97M-V, 19.8 in PBE0-D3(BJ) and 86.0 in r²SCAN-D4. As free-energy barriers, in ωB97M-V, 8 differences between them of over 0.2 eV (0.68 on average) were 29% off, and 100% had the right sign. So ωB97M-V missed our pass mark (tenfold, with differences under 50% off and 85% right in sign). No transition metal's rate was checked, nor the slowing at low pressure. These rates aren't in the simulation.", "Mo(CO)6": {"fastest_at_400_°C": "Mo(CO)6 → Mo(CO)5 + CO", "log10 of a ceiling on the calculated channels' forward rate per second at 200, 300 and 400 °C": {"ωB97M-V": [1.6, 4.4, 5.6], "PBE0-D3(BJ)": [0.0, 3.2, 5.1], "r²SCAN-D4": [0.0, 3.2, 5.1], "ωB97M(2)": [0.3, 3.5, 5.2], "CCSD(T)": [1.2, 4.1, 5.5]}}, "SiH3N(CH3)2": {"fastest_at_400_°C": "SiH3N(CH3)2 → SiHN(CH3)2 + H2", "log10 of the calculated channels' forward rate per second at 200, 300 and 400 °C": {"ωB97M-V": [-14.8, -9.8, -6.3], "PBE0-D3(BJ)": [-13.4, -8.7, -5.3], "r²SCAN-D4": [-12.9, -8.3, -4.9], "ωB97M(2)": [-15.8, -10.6, -7.0], "CCSD(T)": [-15.0, -10.0, -6.5]}}}}, "simulated_growth": {"about": "Simulated every 25 °C. Growth is the metal's atoms a nm² in the last cycle, and counts from 0.15. It's unlimited, as in chemical vapour deposition, if it's over 30 or if a dose of the precursor by itself still deposits over a quarter as much after 200 to 1,900 s of it, on the shared steps, which lack any traps or routes that this cycle's add. That deposit may then still be changing, by tenfold or more. What one reactant deposits otherwise is named at about that share, and etching is a net loss of the metal. Such rates assume an endless supply of gas. Self-limited growth needn't be saturated, since the cycle may clear the residues that stop a reactant by itself. A window is where growth is self-limited, the metal's share of the deposit is within 9 at.% of the film's, the precursor doesn't go on depositing with its residues, and no foreign solid is named. One is named only if it's favoured at the end of every dose (in unlimited growth, of the precursor's), among the elements and the incomplete set of compounds, nearly all binary, that were calculated. The face also has to hold over one atom a nm² of each of its foreign elements, even if only in whole ligands, so a solid may be favoured within a window too. Of several, the one that gains most for each of its atoms is named, though another may be more stable. All four functionals put every checked deposition from a halide, a carbonyl or RuO4 too far uphill, by about half of its enthalpy's mean size, so a lack of growth, or etching, may be false even where they agree.", "doubt": "Any metal from the precursor by itself grows at this compound face's rates, though it would soon cover the face, so such growth may be false. The precursor's carbon has no sink in the model's main runs, so any that stays shuts the face, and limits the growth by assumption. A lack of deposition by the precursor alone, or a window's upper end, is therefore no sign that it's stable. In the other limit, if its carbon can also become graphite with no barrier, which may be too easy, the precursor alone first goes on depositing at 225 °C in rev-vdW-DF2. Only bare C atoms and chains become graphite, so any other fragments can jam the face, and delay that by over 100 K.", "rev-vdW-DF2": {"outcomes": {"50 °C": "no growth of MoSi2, with solid SiO2 favoured", "75 °C": "no growth of MoSi2, with solid SiC favoured", "100 to 300 °C": "no growth of MoSi2, with solid C favoured", "325 to 650 °C": "no growth of MoSi2, with solid C favoured; the precursor by itself deposits more if its residues can form Mo2C"}, "°C": [100, 150, 200, 250, 300, 350, 400], "Mo in a cycle": [0, 0, 0, 0, 0.0099, 0.008, 0.0088], "Si in a cycle": [0, 0, 0, 0.006, 0.02, 0.016, 0.018], "Mo from the precursor alone, with no sink for its carbon": [0, 0.0069, 0.07, 0.64, 4.3, 15, 13], "the same if its residues can form solids": [0, 0.0069, 0.07, 0.64, 4.9, 29, 140], "Mo from the precursor alone, if its residues can form solids, and its carbon graphite, with no barrier": [0, 0.0069, 0.07, 0.64, 4.9, 29, 140], "still_changing_in_the_last_cycle": "300 to 525 °C", "C left in broken ligands by its first dose": [0, 0, 0, 0, 0.014, 0.12, 0.12], "at_400_°C_where_the_cycles_give_no_growth": {"left_on_each_nm2": {"Si*": 14, "C2*": 5.3}, "most_limiting_step": "Mo(CO)6* → Mo(CO)5* + CO*, in the dose and purge of Mo(CO)6. Its barrier on the bare face is 0.30 eV. Made ten times faster both ways, it raises the growth a few cycles later from 0.0084 to 0.071, the most of 1 tried that pile up no residue. Over the last 20 of 200 more cycles the mean growth is 0.046 with that haste, and 0.0046 without."}}, "r²SCAN+rVV10": {"outcomes": {"50 °C": "no growth of MoSi2, with solid SiO2 favoured", "75 to 175 °C": "no growth of MoSi2, with solid SiC favoured", "200 to 300 °C": "no growth of MoSi2, with solid C favoured", "325 to 650 °C": "no growth of MoSi2, with solid C favoured; the precursor by itself deposits more if its residues can form Mo2C"}, "°C": [100, 150, 200, 250, 300, 350, 400], "Mo in a cycle": [0, 0, 0, 0, 0, 0.0082, 0.0075], "Si in a cycle": [0, 0, 0, 0, 0.0099, 0.016, 0.015], "Mo from the precursor alone, with no sink for its carbon": [0, 0, 0.034, 0.33, 2.5, 8.2, 7.0], "the same if its residues can form solids": [0, 0, 0.034, 0.33, 2.7, 17, 81], "Mo from the precursor alone, if its residues can form solids, and its carbon graphite, with no barrier": [0, 0, 0.034, 0.33, 2.7, 17, 81], "still_changing_in_the_last_cycle": "350 to 500 °C", "C left in broken ligands by its first dose": [0, 0, 0, 0, 0.014, 0.18, 0.25], "at_400_°C_where_the_cycles_give_no_growth": {"left_on_each_nm2": {"Si*": 14, "C2*": 4.1, "C*": 0.27}, "most_limiting_step": "The face is still slowly filling with C, of which the doses remove less than they bring."}}, "optB88-vdW": {"outcomes": {"50 to 100 °C": "no growth of MoSi2, with solid SiC favoured", "125 to 275 °C": "no growth of MoSi2, with solid C favoured", "300 to 650 °C": "no growth of MoSi2, with solid C favoured; the precursor by itself deposits more if its residues can form Mo2C"}, "°C": [100, 150, 200, 250, 300, 350, 400], "Mo in a cycle": [0, 0, 0, 0.005, 0.013, 0.0092, 0], "Si in a cycle": [0, 0, 0, 0.01, 0.026, 0.018, 0.0068], "Mo from the precursor alone, with no sink for its carbon": [0, 0.0085, 0.1, 0.99, 6.3, 24, 12], "the same if its residues can form solids": [0, 0.0085, 0.1, 0.99, 7.7, 44, 210], "Mo from the precursor alone, if its residues can form solids, and its carbon graphite, with no barrier": [0, 0.0085, 0.1, 0.99, 7.7, 44, 210], "still_changing_in_the_last_cycle": "300 to 400 °C", "C left in broken ligands by its first dose": [0, 0, 0, 0, 0.021, 0.094, 0.12], "at_400_°C_where_the_cycles_give_no_growth": {"left_on_each_nm2": {"Si*": 14, "C2*": 5.6}, "most_limiting_step": "Mo(CO)6* → Mo(CO)5* + CO*, in the dose and purge of Mo(CO)6. Its barrier on the bare face is 0.33 eV. Made ten times faster both ways, it raises the growth a few cycles later from 0.0032 to 0.031, the most of 24 tried that pile up no residue. Over the last 20 of 200 more cycles the mean growth is 0.028 with that haste, and 0.0028 without."}}, "RPBE": {"outcomes": {"50 to 125 °C": "no growth of MoSi2, with solid Si3N4 favoured", "150 to 250 °C": "no growth of MoSi2, with solid C favoured", "275 °C": "no growth of MoSi2, with solid SiC favoured", "300 to 650 °C": "no growth of MoSi2"}, "°C": [100, 150, 200, 250, 300, 350, 400], "Mo in a cycle": [0, 0, 0, 0, 0, 0, 0], "Si in a cycle": [0, 0, 0, 0, 0, 0, 0], "Mo from the precursor alone, with no sink for its carbon": [0, 0, 0, 0, 0, 0, 0], "Mo from the precursor alone, if its residues can form solids, and its carbon graphite, with no barrier": [0, 0, 0, 0, 0, 0, 0], "C left in broken ligands by its first dose": [0, 0, 0, 0, 0, 0, 0], "at_400_°C_where_the_cycles_give_no_growth": {"left_on_each_nm2": {"Si*": 14, "C*": 0.42}, "most_limiting_step": "Mo(CO)6* → Mo(CO)5* + CO*, in the dose and purge of Mo(CO)6. Its barrier on the bare face is 0.31 eV. Made ten times faster both ways, it raises the growth a few cycles later from 1.9e-08 to 1.9e-07, the most of 34 tried that pile up no residue. Over the last 20 of 200 more cycles the mean growth is 1.9e-07 with that haste, and 1.9e-08 without."}}, "rev-vdW-DF2, if every adsorbate crowds every other": {"50 °C": "no growth of MoSi2, with solid SiO2 favoured", "75 to 125 °C": "no growth of MoSi2, with solid C favoured", "150 to 300 °C": "no growth of MoSi2", "325 to 350 °C": "no growth of MoSi2; the precursor by itself deposits more if its residues can form Mo2C", "375 to 650 °C": "no growth of MoSi2, with solid C favoured; the precursor by itself deposits more if its residues can form Mo2C"}}, "one_simulated_cycle": {"about": "Cycle 100 of rev-vdW-DF2's simulation at 400 °C, on each nm². Only the largest amounts are given.", "doses": [{"dose": "Mo(CO)6", "gases_given_off_less_taken_up": {"CO(g)": 0.053, "Mo(CO)6(g)": -0.0088}, "left_after_its_purge": {"Si*": 14, "C2*": 5.3}, "change_in_solids": {}}, {"dose": "SiH3N(CH3)2", "gases_given_off_less_taken_up": {"H2(g)": 0.065, "SiH3N(CH3)2(g)": -0.018, "HCN(g)": 0.015}, "left_after_its_purge": {"Si*": 14, "C2*": 5.3}, "change_in_solids": {}}], "atoms_still_piling_up_in_each_cycle": {"C": 0.015}}, "simulated_window_up_to_400_°C": {"rev-vdW-DF2": "none", "r²SCAN+rVV10": "none", "optB88-vdW": "none", "RPBE": "none", "agreement": "No functional has one.", "rev-vdW-DF2, if every adsorbate crowds every other": "none"}}